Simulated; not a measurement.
{"formula": "CaAu2Al", "space_group": "P6_3/mmc", "property": "relaxed structure and formation energy", "method": {"name": "r²SCAN", "program": "our DFT code", "known_error": "On alloys and other crystals with few anions or none in our tests, it missed measured formation enthalpies by 0.05 eV per atom and volumes by 1.5% on average. Its competing phases and elements may have used any of our builds. Put on one zero, their energies agreed within 0.13 meV per atom in nine of ten, but about one magnetic run in fifty ended in another state."}, "notes": ["A learned potential took the relaxation's first steps, and DFT finished it. No distortion of lower symmetry was looked for, except any that an order of spins or orbitals brings, so the crystal may be unstable against one.", "The values with spin–orbit coupling rest on a further run, with no atom moved. All the others leave it out. In our tests on six compounds, our DFT code and VASP differed by 0.01 eV per atom on average in the coupling's effect on the formation energy.", "The hull is built from a list of measured and predicted phases of these elements, in the same method. Most of those were relaxed by a learned potential and then loosely by DFT, which in a few left the potential's cell as it was.", "In our tests the cohesive energies of 22 transition metals missed by 0.4 eV per atom on average, and a compound carries its elements' errors in proportion.", "The states at the Fermi level are averaged over about 0.1 eV.", "The formation energy is relative to fcc Ca, fcc Au and fcc Al."], "structure": {"cell": {"a": 4.464, "c": 9.627}, "sites": [["Ca", "2c", "1/3", "2/3", 0.25], ["Au", "4f", "1/3", "2/3", 0.5726], ["Al", "2a", 0, 0, 0]], "relaxed_in": "r²SCAN", "before_relaxation": {"source": "a calculated one from the Alexandria database", "space_group": "P6_3/mmc", "cell": {"a": 4.509, "c": 9.654}, "sites": [["Ca", "2c", "1/3", "2/3", 0.25], ["Au", "4f", "1/3", "2/3", 0.5745], ["Al", "2a", 0, 0, 0]]}}, "values": {"formation_energy_eV_per_atom": -0.705, "energy_above_hull_meV_per_atom": 40, "cohesive_energy_eV_per_atom": 3.84, "band_gap_eV": 0.0, "states_at_fermi_level_per_eV_per_atom": 0.35, "unenhanced_sommerfeld_coefficient_mJ_per_K2_per_mol_of_atoms": 0.82, "density_g_per_cm3": 9.22, "volume_Å3_per_atom": 20.76, "magnetic_order": "none", "formation_energy_with_spin_orbit_eV_per_atom": -0.724, "band_gap_with_spin_orbit_eV": 0.0, "states_at_fermi_level_with_spin_orbit_per_eV_per_atom": 0.36, "dimensions_of_bonding": 3, "is_polar": false, "nearest_neighbours_Å": {"Au–Al": 2.67, "Ca–Au": 3.09}, "neighbours": {"Ca": "8 Au (6 at 3.09 and 2 at 3.11 Å) and 6 Al at 3.53 Å", "Au": "3 Al at 2.67 Å, 4 Au (3 at 2.93 and 1 at 3.42 Å) and 4 Ca (3 at 3.09 and 1 at 3.11 Å)", "Al": "6 Au at 2.67 Å and 6 Ca at 3.53 Å [distorted icosahedron]"}, "lowest_mixture_of_other_formulas": [{"formula": "Ca2Au3Al2", "space_group": "Cmcm", "share_of_atoms": 0.438, "formation_energy_eV_per_atom": -0.752, "structure_is_by_analogy": true}, {"formula": "Ca2Au6Al3", "space_group": "R-3c", "share_of_atoms": 0.412, "formation_energy_eV_per_atom": -0.683, "structure_is_from": "OQMD"}, {"formula": "Ca4Au7Al", "space_group": "P1", "share_of_atoms": 0.15, "formation_energy_eV_per_atom": -0.778, "structure_is_from": "our own calculations"}], "energy_above_that_mixture_meV_per_atom": 22}, "notes_on_the_results": {"notes": ["The crystal lies 40 meV per atom above another structure of this formula, one from our own calculations in space group Pnma. That structure has a formation energy of −0.745 eV per atom and 21.3 Å³ per atom, and is listed with 16 atoms in its primitive cell. On its own mesh of k-points, that structure's gap is zero in r²SCAN.", "No lower state came from starting with parallel spins."]}, "run_times": {"relaxation_and_ground_state": ["The learned potential PET-MAD, first guess at the structure, which DFT may not use (8 atoms): 13 s on 4 vCPUs (AMD EPYC).", "Our DFT code, r²SCAN single point, 5 runs (8 atoms): from 16 s (256 k-points, light settings) to 26 s (605 k-points) on 4 vCPUs (Intel Xeon), summing to 1.7 min.", "Our DFT code, r²SCAN relaxation (8 atoms, 324 k-points, 5 steps): 30 s on 4 vCPUs (Intel Xeon).", "Our DFT code, r²SCAN relaxation (8 atoms, 605 k-points, 5 steps): 11 s on 16 vCPUs (Intel Xeon).", "Our DFT code, r²SCAN single point with band energies (8 atoms, 324 k-points, bands at 128 k-points): 47 s on 4 vCPUs (Intel Xeon).", "Our DFT code, r²SCAN single point with density of states (8 atoms, 147 k-points, 1,176-point k-mesh for the density of states): 27 s on 4 vCPUs (Intel Xeon).", "Our DFT code, r²SCAN+SOC single point with density of states (8 atoms, 147 k-points, 1,176-point k-mesh for the density of states): 28 s on 16 vCPUs (Intel Xeon).", "Together these used 25 vCPU-minutes."]}}